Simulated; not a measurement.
{"formula": "KGaGeTe3", "space_group": "Cmcm", "property": "relaxed structure and formation energy", "method": {"name": "r²SCAN+rVV10", "program": "dft"}, "notes": ["A learned potential took the relaxation's first steps, and DFT finished it. No distortion of lower symmetry was looked for, except any that an order of spins or orbitals brings, so the crystal may be unstable against one.", "The values with spin–orbit coupling rest on a further run, with no atom moved. All the others leave it out.", "The hull is built from a list of measured and predicted phases of these elements, in the same method. Most of those were relaxed by a learned potential and then loosely by DFT, which in a few left the potential's cell as it was.", "A label such as Te1 counts that element's sites, in the structure's order.", "The formation energy is relative to bcc K, α-Ga, diamond Ge and trigonal Te.", "Our list of phases has no other structure of this formula, so none was compared."], "caution": "Some of these results are doubtful; see the notes after them.", "structure": {"cell": {"a": 4.313, "b": 15.425, "c": 11.231}, "sites": [["K", "4c", 0, 0.2527, 0.25], ["Ga", "4c", 0, 0.5446, 0.25], ["Ge", "4a", 0, 0, 0], ["Te", "4c", 0, 0.9385, 0.25], ["Te", "8f", 0, 0.3692, 0.5529]], "relaxed_in": "r²SCAN+rVV10", "before_relaxation": {"source": "a calculated one from the Open Quantum Materials Database", "space_group": "Cmcm", "cell": {"a": 4.371, "b": 16.353, "c": 11.328}, "sites": [["K", "4c", 0, 0.2508, 0.25], ["Ga", "4c", 0, 0.542, 0.25], ["Ge", "4a", 0, 0, 0], ["Te", "4c", 0, 0.9412, 0.25], ["Te", "8f", 0, 0.377, 0.5523]]}}, "values": {"formation_energy_eV_per_atom": -0.543, "energy_above_hull_meV_per_atom": 39, "cohesive_energy_eV_per_atom": 3.13, "band_gap_eV": 0.0, "states_at_fermi_level_per_eV_per_atom": 0.019, "unenhanced_sommerfeld_coefficient_mJ_per_K2_per_mol_of_atoms": 0.04, "density_g_per_cm3": 5.02, "volume_Å3_per_atom": 31.13, "magnetic_order": "none", "formation_energy_with_spin_orbit_eV_per_atom": -0.536, "band_gap_with_spin_orbit_eV": 0.0, "states_at_fermi_level_with_spin_orbit_per_eV_per_atom": 0.02, "dimensions_of_bonding": 3, "is_polar": false, "nearest_neighbours_Å": {"Ga–Te": 2.58, "Ge–Te": 2.96, "K–Te": 3.59}, "neighbours": {"K": "8 Te (2 at 3.59, 4 at 3.62 and 2 at 3.85 Å)", "Ga": "4 Te (2 at 2.58 and 2 at 2.71 Å) [GaTe₄ tetrahedron, angles 106 to 118°]", "Ge": "6 Te (2 at 2.96 and 4 at 3.01 Å) [GeTe₆ octahedron]", "Te1": "2 Ga at 2.71 Å, 2 Ge at 2.96 Å and 2 K at 3.59 Å", "Te2": "1 Ga at 2.58 Å, 2 Ge at 3.01 Å and 3 K (2 at 3.62 and 1 at 3.85 Å)"}, "shortest_distances_of_other_pairs_Å": {"Ga–Ge": 3.61, "K–Ga": 3.87}, "lowest_mixture_of_other_formulas": [{"formula": "KGaTe2", "space_group": "I4/mcm", "share_of_atoms": 0.667, "formation_energy_eV_per_atom": -0.839, "structure_is_by_analogy": true}, {"formula": "GeTe", "space_group": "R-3m", "share_of_atoms": 0.333, "formation_energy_eV_per_atom": -0.069, "structure_is_from": "Alexandria"}], "energy_above_that_mixture_meV_per_atom": 39}, "notes_on_the_results": {"notes": ["The states at the Fermi level are averaged over about 0.1 eV. The mesh of k-points doesn't resolve so few, so they and the Sommerfeld coefficient are only rough.", "Through its 4 Te, Ga shares edges with 4 Ge, and corners with 2 Ga (Ga–Te–Ga 106°). Through its 6 Te, Ge shares edges with 4 Ga and 2 Ge, and corners with 2 Ge (Ge–Te–Ge 143°). That count leaves out K.", "No moments survive from a start with parallel spins.", "It has no gap, as the valence and conduction bands overlap, by at least 0.05 eV.", "With spin–orbit coupling it has no gap, as the valence and conduction bands overlap by at least 0.05 eV. Without it there is none, as they overlap by at least 0.05 eV. The two overlaps come from different k-points, so a change in them needn't all be the coupling's.", "Its bands, in r²SCAN+rVV10, touch or overlap only slightly, and that functional can close a real gap."], "on_the_method": {"known_error": "On compounds with a large volume per atom in our tests, it missed measured formation enthalpies by 0.06 eV per atom and volumes by 1.7% on average. Its competing phases and elements may have used any of our builds. Put on one zero, their energies agreed within 0.13 meV per atom in nine of ten, but about one magnetic run in fifty ended in another state."}}, "run_times": {"relaxation_and_ground_state": ["The learned potential PET-MAD, first guess at the structure, which DFT may not use (12 atoms): 9 s on 4 vCPUs (Intel Xeon).", "r²SCAN+rVV10 single point, 2 runs (12 atoms): 17 s (24 k-points, spin-polarised) and 18 s (96 k-points, light settings) on 4 vCPUs (Intel Xeon).", "r²SCAN+rVV10 single point, 2 runs (12 atoms): 13 s (288 k-points) and 15 s (96 k-points, spin-polarised, light settings) on 16 vCPUs (Intel Xeon).", "r²SCAN+rVV10 relaxation, 2 runs (12 atoms): 19 s (120 k-points, 5 steps) and 23 s (81 k-points, 8 steps) on 16 vCPUs (Intel Xeon).", "r²SCAN+rVV10 single point with band energies, 3 runs (12 atoms, 144 k-points): from 5 s (bands at 11 k-points) to 55 s (bands at 363 k-points) on 16 vCPUs, summing to 70 s.", "r²SCAN+rVV10 single point with density of states (12 atoms, 81 k-points, 648-point k-mesh for the density of states): 10 s on 16 vCPUs (Intel Xeon).", "r²SCAN+rVV10+SOC single point with density of states (12 atoms, 81 k-points, 648-point k-mesh for the density of states): 21 s on 16 vCPUs (AMD EPYC).", "r²SCAN+rVV10+SOC single point with band energies (12 atoms, 81 k-points, bands at 13 k-points): 27 s on 16 vCPUs (Intel Xeon).", "Together these used 56 vCPU-minutes."]}}